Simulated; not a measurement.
{"formula": "Ba2FeRuO6", "space_group": "Fm-3m", "property": "phonon spectrum", "method": {"name": "harmonic phonons by finite displacements in r²SCAN+U", "program": "The DFT code for the forces and phonopy 4.13 for the interpolation, with our own scripts for the force constants and sums", "known_error": "In our tests of r²SCAN on magnetic insulators, mostly with a U, the highest optical frequency at Γ, without any longitudinal shift, was typically 1% from the measured one and at worst 35% (17 crystals), and the entropy, which lacks the spins' part, up to 22% too low (4)."}, "notes": ["The force constants are from frozen waves at 4 distinct wavevectors, on a superlattice that is at least 11 Å across.", "Its magnetic state has less symmetry than its space group, as has any distortion that comes with it, which can split modes, and where it makes two kinds of one named point, the softer is listed.", "The LO–TO splitting is from Born charges and ε∞ found by perturbation theory with PBEsol+U, on the crystal as relaxed in PBEsol+U, with a U of 3.5 eV on Fe and 3.5 eV on Ru, so the longitudinal modes and the highest frequency are less sure than the rest.", "The sums over the modes are given whether or not the crystal survives to each temperature, and leave out anharmonicity, thermal expansion and the spins' part.", "An instability between the calculated wavevectors could be missed, as could a weak one to a uniform strain.", "The Debye temperature is that of a Debye spectrum with the same mean frequency, and can lie far from the usual one, which rests on the sound waves.", "The dispersion's lines are in the reciprocal axes of the conventional cell, and run from Γ up to the wave that doubles the primitive cell. A point with * is interpolated, which is least sure for the lowest branches, and can make a real mode imaginary. At ζ = 0 the longitudinal modes have their shift for that direction. The moments make some equivalent directions unlike. Each line is only one of those, and its indices don't say which.", "The remaining notes are on the crystal's structure and ground state.", "r²SCAN+U can choose the wrong magnetic order, or give one to a crystal that really has none."], "caution": "The crystal's structure or ground state is in some doubt; see the notes after the results.", "values": {"has_imaginary_modes": false, "highest_frequency_cm-1": 712, "optical_frequencies_at_gamma_cm-1": [129, 129, 130, 154, 154, 155, 163, 163, 164, 183, 184, 184, 290, 292, 292, 343, 343, 346, 389, 389, 390, 454, 454, 496, 496, 496, 712], "frequencies_at_zone_boundary_cm-1": {"L": [97, 97, 101, 101, 111, 111, 173, 173, 204, 204, 217, 219, 237, 237, 244, 259, 317, 317, 353, 353, 364, 364, 416, 416, 423, 434, 514, 514, 667, 689], "X": [103, 104, 105, 108, 109, 141, 141, 150, 154, 185, 213, 214, 224, 283, 285, 291, 293, 320, 335, 338, 372, 374, 396, 434, 469, 483, 483, 505, 631, 679]}, "dispersion_cm-1": {"(ζ, 0, 0)": {"ζ = 0": [0, 0, 0, 129, 129, 130, 154, 154, 155, 163, 164, 165, 184, 184, 290, 292, 292, 301, 343, 345, 388, 389, 389, 407, 454, 454, 496, 496, 624, 712], "ζ = 1/2*": [75, 77, 110, 118, 118, 119, 152, 153, 175, 182, 200, 200, 220, 221, 241, 298, 300, 308, 339, 340, 384, 385, 403, 412, 464, 468, 491, 492, 637, 704], "ζ = 1": [103, 104, 105, 108, 109, 141, 141, 150, 154, 185, 213, 214, 224, 283, 285, 291, 293, 320, 335, 338, 372, 374, 396, 434, 469, 483, 483, 505, 631, 679]}, "(ζ, ζ, 0)": {"ζ = 0": [0, 0, 0, 129, 129, 130, 154, 154, 155, 163, 164, 164, 184, 184, 290, 292, 292, 302, 343, 344, 388, 389, 389, 408, 454, 454, 496, 496, 624, 712], "ζ = 1/2*": [80, 94, 103, 116, 116, 123, 156, 172, 194, 202, 213, 215, 231, 233, 245, 282, 307, 332, 339, 341, 369, 374, 412, 419, 424, 467, 493, 513, 657, 691], "ζ = 1": [103, 104, 105, 108, 109, 141, 141, 150, 154, 185, 213, 214, 224, 283, 285, 291, 293, 320, 335, 338, 372, 374, 396, 434, 469, 483, 483, 505, 631, 679]}, "(ζ, ζ, ζ)": {"ζ = 0": [0, 0, 0, 129, 129, 130, 154, 154, 155, 163, 164, 166, 183, 184, 290, 292, 292, 300, 343, 346, 388, 389, 389, 406, 454, 454, 496, 496, 624, 712], "ζ = 1/4*": [59, 59, 104, 119, 122, 122, 159, 163, 166, 187, 188, 189, 209, 210, 281, 284, 308, 309, 338, 340, 384, 384, 408, 420, 437, 441, 503, 505, 643, 710], "ζ = 1/2": [98, 98, 102, 102, 111, 112, 173, 175, 204, 204, 220, 222, 237, 240, 246, 261, 317, 320, 354, 357, 363, 366, 417, 417, 429, 433, 514, 514, 680, 690]}}, "density_of_states": {"bin_width_cm-1": 40, "percent_of_modes": [0, 1, 16, 6, 10, 13, 5, 7, 9, 7, 9, 4, 7, 0, 0, 1, 4, 2]}, "mean_frequency_cm-1": 297, "mean_frequency_by_element_cm-1": {"Ba": 118, "Fe": 209, "Ru": 258, "O": 377}, "debye_temperature_of_the_mean_frequency_K": 569, "widest_gap_cm-1": 106, "branch_groups": [{"branches": 28, "range_cm-1": [0, 517], "kinetic_energy_percent": {"O": 57, "Ba": 21, "Fe": 11, "Ru": 11}}, {"branches": 2, "range_cm-1": [623, 712], "kinetic_energy_percent": {"O": 96}}], "zero_point_energy_meV_per_atom": 55.2, "vibrational_free_energy_meV_per_atom": {"50 K": 55, "100 K": 53, "200 K": 43, "298 K": 24, "600 K": -73, "1000 K": -259}, "vibrational_entropy_J_per_K_mol_atoms": {"50 K": 1.3, "100 K": 5.6, "200 K": 14.8, "298 K": 22.4, "600 K": 38.1, "1000 K": 50.4}, "isochoric_heat_capacity_J_per_K_mol_atoms": {"50 K": 3.4, "100 K": 9.4, "200 K": 17.2, "298 K": 20.6, "600 K": 23.7, "1000 K": 24.5}, "isochoric_specific_heat_at_298_K_J_per_g_K": 0.39, "mean_on_site_force_constant_N_per_m": {"Ba": 127, "Fe": 165, "Ru": 486, "O": 153}, "rms_displacement_along_one_axis_at_298_K_Å": {"Ba": 0.07, "Fe": 0.069, "Ru": 0.051, "O": 0.079}, "rms_displacement_along_one_axis_at_0_K_Å": {"Ba": 0.034, "Fe": 0.041, "Ru": 0.029, "O": 0.057}}, "structure": {"cell": {"a": 8.026}, "sites": [["Ba", "8c", 0.25, 0.25, 0.25], ["Fe", "4a", 0, 0, 0], ["Ru", "4b", 0.5, 0.5, 0.5], ["O", "24e", 0.2544, 0, 0]], "relaxed_in": "r²SCAN+U (U = 2.5 eV on Fe)", "starting_structure": "a calculated one from the Alexandria database"}, "ground_state": {"method": "r²SCAN+U", "program": "dft", "energy_above_hull_meV_per_atom": 0, "magnetic_order": "antiferromagnetic"}, "notes_on_the_results": {"notes": ["The optical frequencies at Γ are without the shift of the longitudinal modes, which takes none above the highest.", "The zone's boundary is listed only where a wave doubles the cell. The softest mode there has 77% of its kinetic energy on Ba and 13% on Ru, and moves the atoms mostly across the wavevector. Ba moves furthest.", "The forces are those of its calculated antiferromagnetic order at 0 K.", "The remaining notes are on the crystal's structure and ground state.", "In its magnetic order, a distortion shifts atoms by up to 0.05 Å, which is averaged out in the structure that is given.", "The crystal has moments on Ru, which has no U, and in our tests on such compounds the gap in r²SCAN+U was typically a third of HSE06's.", "The ground state leaves out spin–orbit coupling, which is strong on Ru, and can change or remove the moments, and with them the order and any gap."]}, "run_times": {"this_property": ["r²SCAN+U single point (20 atoms, 108 k-points, spin-polarised): 42 s on 4 vCPUs (AMD EPYC).", "r²SCAN+U single point, 60 runs (spin-polarised): from 15 s (20 atoms, 108 k-points) to 58 s (40 atoms, 54 k-points) on 16 vCPUs (AMD EPYC), summing to 36 min.", "PBEsol+U single point, 2 runs (20 atoms, spin-polarised): 13 s (32 k-points) and 37 s (196 k-points) on 4 vCPUs (AMD EPYC).", "PBEsol+U relaxation (20 atoms, 32 k-points, spin-polarised, 6 steps): 22 s on 4 vCPUs (AMD EPYC).", "PBEsol+U single point with band energies, 2 runs (20 atoms, 196 k-points, spin-polarised): 22 s (bands at 47 k-points) and 25 s (bands at 39 k-points) on 16 vCPUs (AMD EPYC).", "PBEsol+U DFPT permittivity and Born charges with their ground state (20 atoms, 108 k-points, further k-points of its own for the field's response, spin-polarised): 62 s on 16 vCPUs (AMD EPYC).", "phonopy, phonon spectrum and thermal properties from given force constants (10 atoms): 3 s on 4 vCPUs (AMD EPYC).", "phonopy, phonon density of states from given force constants (10 atoms): 3 s on 4 vCPUs (AMD EPYC).", "phonopy, phonon dispersion from given force constants (10 atoms): 2 s on 4 vCPUs (AMD EPYC).", "Together these used 10 vCPU-hours."]}}